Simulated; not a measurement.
{"formula": "AuScO3", "space_group": "Cmmm", "property": "electronic permittivity and Born charges", "method": {"name": "HSE06 perturbation theory, with the ions held, on the structure from r²SCAN", "program": "dft", "known_error": "In our tests of HSE06 on 19 crystals without moments, the electronic permittivity was typically 2% from the measured one, and at worst 35% too low."}, "notes": ["The indices and the reflectance, at normal incidence, hold well below the gap and above the vibrations, and the polarisability is by Clausius and Mossotti's relation. A single permittivity is a mean over directions, and the single index and the reflectance follow from the mean electronic permittivity. The principal indices are listed lowest first, and the birefringence is their spread.", "Tensors have x along a and y in the plane of a and b, and a Born tensor is that of the atom at its site's listed position, with a row for each direction of the field. An element's sites are numbered in the structure's order.", "The structure's stability wasn't tested in HSE06.", "The values leave out spin–orbit coupling."], "caution": "Some of these results are doubtful; see the notes after them.", "values": {"electronic_permittivity": 5.24, "refractive_index": 2.29, "principal_refractive_indices": [2.094, 2.344, 2.416], "birefringence": 0.322, "reflectance_below_the_gap": 0.154, "electronic_polarisability_Å3_per_formula_unit": 8.99, "electronic_permittivity_tensor": [[4.38, 0, 0], [0, 5.5, 0], [0, 0, 5.84]], "born_charges_e": [{"site": "Au1", "mean": 2.7, "tensor": [[1.28, 0, 0], [0, 1.55, 0], [0, 0, 5.28]]}, {"site": "Au2", "mean": 2.42, "tensor": [[3.32, 0, 0], [0, 3.58, 0], [0, 0, 0.35]]}, {"site": "Sc", "mean": 4.23, "tensor": [[3.58, -0.8, 0], [0.19, 4.42, 0], [0, 0, 4.68]]}, {"site": "O1", "mean": -1.9, "tensor": [[-1.42, 0, 0], [0, -1.51, 0], [0, 0, -2.78]]}, {"site": "O2", "mean": -2.44, "tensor": [[-2.23, 1.34, 0], [1.14, -2.74, 0], [0, 0, -2.36]]}]}, "structure": {"cell": {"a": 8.07, "b": 10.085, "c": 3.159}, "sites": [["Au", "2a", 0, 0, 0], ["Au", "2b", 0.5, 0, 0], ["Sc", "4f", 0.25, 0.25, 0.5], ["O", "4j", 0, 0.1312, 0.5], ["O", "8p", 0.1697, 0.3604, 0]], "relaxed_in": "r²SCAN", "starting_structure": "a calculated one from the Alexandria database"}, "ground_state": {"method": "r²SCAN", "program": "dft", "energy_above_hull_meV_per_atom": 49, "magnetic_order": "none"}, "notes_on_the_results": {"notes": ["Where the gap without exact exchange is narrow or closed, as it is here, HSE06's electronic permittivity can be far off.", "The remaining notes are on the crystal's structure and ground state.", "In our tests on compounds of Rh, Ir, Pd, Pt or Au with oxygen or a halogen, so narrow a gap in r²SCAN was typically 45 to 65% narrower than HSE06's, which may itself be too wide."]}, "run_times": {"this_property": ["HSE06 single point (10 atoms, 72 k-points): 24 s on 16 vCPUs (Intel Xeon).", "HSE06 DFPT permittivity and Born charges with their ground state (10 atoms, 72 k-points, further k-points of its own for the field's response): 1.9 min on 16 vCPUs (Intel Xeon).", "Together these used 37 vCPU-minutes."]}}